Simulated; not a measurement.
{"formula": "Cs2UI4Cl2", "space_group": "C2/m", "property": "relaxed structure and formation energy", "method": {"name": "r²SCAN+U (U = 1 eV on uranium)", "program": "dft", "known_error": "On oxides and halides of Ce and uranium in our tests, it missed measured formation enthalpies by 0.04 eV per atom on average."}, "notes": ["A learned potential took the relaxation's first steps, and DFT finished it. No distortion of lower symmetry was looked for, except any that an order of spins or orbitals brings, so the crystal may be unstable against one.", "The values with spin–orbit coupling rest on a further run, with no atom moved and the spins started along c. All the others leave it out.", "The hull is built from a list of measured and predicted phases of these elements, in the same method. Most of those were relaxed by a learned potential and then loosely by DFT, which in a few left the potential's cell as it was.", "The energies of the metals with a U, and of O₂, F₂ and Cl₂, each have a shift that is fitted to measured formation enthalpies.", "The formation energy is relative to bcc Cs, uranium's fitted energy, solid I₂ and Cl₂'s fitted energy.", "Our list of phases has no other structure of this formula, so none was compared.", "The moments on uranium are the spins alone, without the orbital moment, which opposes the spin and is usually as large or larger. The real moments on uranium, and their order, may be quite different, or they may vanish.", "Uranium has no stable isotope, so this crystal is radioactive.", "The formation energy isn't corrected for spin–orbit coupling.", "In our tests on UO₂, CeO₂ and CeF₃, the gap in r²SCAN+U was about 1 to 3 eV too narrow (against the measured gaps in Chen and Kaltsoyannis, J. Phys. Chem. C 126, 11426, 2022; Lukens et al., Chemical Science, 2023; and Itoh et al., Journal of Luminescence, 2009).", "With spin–orbit coupling a gap in r²SCAN+U is usually too narrow, so it needn't be nearer the real one than the gap without.", "r²SCAN+U can choose the wrong magnetic order, or give one to a crystal that really has none."], "caution": "Some of these results are doubtful; see the notes after them.", "structure": {"cell": {"a": 13.663, "b": 8.532, "c": 6.822, "beta": 97.78}, "sites": [["Cs", "4i", 0.3411, 0, 0.706], ["U", "2a", 0, 0, 0], ["I", "8j", 0.1026, 0.2537, 0.7869], ["Cl", "4i", 0.1462, 0, 0.2816]], "relaxed_in": "r²SCAN+U (U = 1 eV on uranium)", "before_relaxation": {"source": "a calculated one from the Alexandria database", "space_group": "C2/m", "cell": {"a": 13.873, "b": 8.629, "c": 6.959, "beta": 97.7}, "sites": [["Cs", "4i", 0.3391, 0, 0.7113], ["U", "2a", 0, 0, 0], ["I", "8j", 0.0998, 0.2523, 0.7912], ["Cl", "4i", 0.1438, 0, 0.2749]]}}, "values": {"formation_energy_eV_per_atom": -1.739, "energy_above_hull_meV_per_atom": 8, "band_gap_eV": 1.53, "gap_is_direct": false, "least_direct_gap_eV": 1.6, "density_g_per_cm3": 4.56, "volume_Å3_per_atom": 43.78, "magnetic_order": "ferromagnetic", "kind_of_order_is_decided_in_this_method": false, "net_moment_μB_per_formula_unit": 2.0, "band_gap_with_spin_orbit_eV": 1.29, "dimensions_of_bonding": 3, "is_polar": false, "nearest_neighbours_Å": {"U–Cl": 2.58, "U–I": 3.05, "Cs–Cl": 3.66}, "neighbours": {"Cs": "3 Cl (1 at 3.66 and 2 at 4.27 Å) and 8 I (2 at 4.01, 2 at 4.03 and 4 at 4.12 Å) [1 more Cl at 5.03 Å]", "U": "2 Cl at 2.58 Å (180° apart) and 4 I at 3.05 Å [UCl₂I₄ octahedron]", "I": "1 U at 3.05 Å and 4 Cs (1 at 4.01, 1 at 4.03 and 2 at 4.12 Å)", "Cl": "1 U at 2.58 Å and 3 Cs (1 at 3.66 and 2 at 4.27 Å)"}, "lowest_mixture_of_other_formulas": [{"formula": "Cs2UI6", "space_group": "Fm-3m", "share_of_atoms": 0.667, "formation_energy_eV_per_atom": -1.478, "structure_is_by_analogy": true}, {"formula": "Cs2UCl6", "space_group": "P-3m1", "share_of_atoms": 0.333, "formation_energy_eV_per_atom": -2.285, "structure_is_from": "the Materials Project"}], "energy_above_that_mixture_meV_per_atom": 8}, "notes_on_the_results": {"notes": ["Another state ties with parallel spins, which are shown by convention.", "The lowest orders that were compared lie within 1 meV per magnetic atom of each other, so in this method the crystal would order only below about 10 K, if at all, unless other pairs of spins couple more strongly.", "The magnetic order is undecided, since the lowest states are too close to rank with confidence.", "The gap depends on the order: in r²SCAN+U and on the same k-points, another state, with opposed spins and no net moment, has a gap that is 0.14 eV wider.", "Occupations of the f shells' natural orbitals, out of 1 for each spin, with U = 1 eV on uranium: U, majority 1.00 × 2, 0.18, 0.14, 0.08, 0.04 × 2 and minority 0.10, 0.08 × 2, 0.04, 0.03, 0.02, 0.00. These 5f orbitals are found without spin–orbit coupling, which would mix them, so the real states are combinations of them.", "The electrons with a U may settle in several states, and this is the lowest that a search found in this cell.", "The band gap is indirect, from the zone-boundary point k = (0, 0, 0.5) to the zone-boundary point k = (1, 0, −0.5). Both edges of the gap belong to the majority spin. The least direct gap within one spin lies at the zone-boundary point k = (0, 0, 0.5). Here k is in the reciprocal axes of the conventional cell."]}, "run_times": {"relaxation_and_ground_state": ["The learned potential PET-OMat, first guess at the structure, which DFT may not use (9 atoms): 11 s on 4 vCPUs (AMD EPYC).", "r²SCAN+U single point, 12 runs: from 14 s (9 atoms, 18 k-points, light settings) to 1.7 min (9 atoms, 30 k-points, spin-polarised) on 4 vCPUs (Intel Xeon), summing to 9.9 min.", "r²SCAN+U single point, 2 runs (18 atoms, 18 k-points, spin-polarised, light settings): 21 to 41 s each on 16 vCPUs (Intel Xeon).", "r²SCAN+U search for the lowest filling of the orbitals, 2 runs (9 atoms, 9 k-points, spin-polarised, light settings): 38 s to 1.8 min each on 4 vCPUs (Intel Xeon).", "r²SCAN+U relaxation, 4 runs (spin-polarised): from 70 s (9 atoms, 105 k-points, 2 steps) to 10 min (18 atoms, 72 k-points, 2 steps) on 16 vCPUs (Intel Xeon), summing to 16 min.", "r²SCAN+U single point with band energies, 3 runs (9 atoms, 144 k-points, spin-polarised): from 62 s (bands at 15 k-points) to 93 s (bands at 69 k-points) on 16 vCPUs (Intel Xeon), summing to 3.9 min.", "r²SCAN+U single point with band energies (9 atoms, 18 k-points, bands at 16 k-points, spin-polarised): 82 s on 4 vCPUs (Intel Xeon).", "r²SCAN+U+SOC single point with band energies, 2 runs (9 atoms, 18 k-points): 95 s (bands at 16 k-points) and 15 min (with a search for the band edges over many further k-points) on 16 vCPUs (Intel Xeon).", "Together these used 11 vCPU-hours."]}}